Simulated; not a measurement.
{"formula": "KGd2AgS4", "space_group": "Cmcm", "property": "effective masses", "method": {"name": "r²SCAN without spin–orbit coupling or phonons, as the bare bands' conductivity masses, averaged over each edge's carriers at 300 K", "program": "The DFT code and BoltzTraP2 26.3.1", "known_error": "We have no test on magnets, whose masses depend strongly on the functional."}, "notes": ["A carrier's mass is the harmonic mean over directions.", "The distance to the next band is the least at one k-point, among the states within 0.1 eV of the edge.", "Spin–orbit coupling on its heavy atoms can change the masses markedly.", "The moments are held in their order, which a real crystal may have lost at 300 K. Another order, even of nearly the same energy, can halve or double a heavy mass.", "Coordinates of k are in the reciprocal axes of the conventional cell.", "The remaining notes are on the crystal's structure and ground state.", "The gap in r²SCAN is typically 20 to 30% too narrow, by our tests.", "r²SCAN can choose the wrong magnetic order, or give one to a crystal that really has none."], "structure": {"cell": {"a": 4.075, "b": 13.537, "c": 14.222}, "sites": [["K", "4c", 0, 0.1156, 0.25], ["Ag", "4c", 0, 0.8368, 0.25], ["Gd", "8f", 0, 0.3679, 0.065], ["S", "4a", 0, 0, 0], ["S", "4c", 0, 0.4434, 0.25], ["S", "8f", 0, 0.2649, 0.6034]], "relaxed_in": "r²SCAN", "starting_structure": "a calculated one, made by putting other elements into a structure from the Materials Project or the Crystallography Open Database and relaxing it with the learned potential PET-OMat"}, "values": {"electron_mass_mₑ": 1.0, "electron_masses_by_direction_mₑ": {"along a": 0.45, "along b": 1.3, "along c": 23}, "electron_density_of_states_mass_mₑ": 2.1, "effective_density_of_conduction_states_at_300_K_per_cm3": 7.7e+19, "conduction_bottom_at": "zone-boundary point k = (0, 1, 0)", "distance_to_the_next_conduction_band_of_its_spin_eV": 0.0, "hole_mass_mₑ": 0.93, "hole_masses_by_direction_mₑ": {"along a": 0.4, "along c": 1.6, "along b": 8.3}, "hole_density_of_states_mass_mₑ": 1.4, "effective_density_of_valence_states_at_300_K_per_cm3": 4.3e+19, "valence_top_at": "Γ", "distance_to_the_next_valence_band_of_its_spin_eV": 0.07}, "ground_state": {"method": "r²SCAN", "program": "dft", "energy_above_hull_meV_per_atom": 9, "magnetic_order": "antiferromagnetic"}, "run_times": {"this_property": ["r²SCAN single point with band energies, 6 runs (16 atoms, 96 k-points, spin-polarised): from 33 s (bands at 40 k-points) to 4.3 min (bands at 320 k-points) on 16 vCPUs, summing to 12 min.", "BoltzTraP2, band interpolation and Boltzmann transport (16 atoms, 12 bands, 504 irreducible k-points): 20 s on 4 vCPUs (Intel Xeon).", "Together these used 3.2 vCPU-hours."]}}